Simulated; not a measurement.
{"formula": "Li2NbO3", "space_group": "C2/m", "property": "lattice thermal conductivity", "of": {"temperature_K": 600}, "method": {"name": "the phonons' Boltzmann equation with three-phonon, four-phonon and isotope scattering, and wave-like tunnelling between branches, on forces from r²SCAN", "program": "The DFT code, phono3py 4.13 and FourPhonon 1.3, with our own scripts for the force constants", "known_error": "In our tests near 300 K, some in PBEsol, crystals that were too anharmonic for this method or had imaginary modes came out at 0.3 to 4 times the measured value."}, "notes": ["The crystal is taken as perfectly ordered, and any mixing of its elements on one kind of site, as in a solid solution, would usually lower the conductivity, and greatly if their masses differ widely.", "An element's sites are numbered in the order in which the structure lists them.", "Wavevectors q are in the reciprocal axes of the conventional cell."], "caution": "Some of these results are doubtful; see the notes after them.", "values": {"conductivity_W_per_m_K": null}, "structure": {"cell": {"a": 5.215, "b": 8.829, "c": 5.223, "beta": 107.83}, "sites": [["Li", "2a", 0, 0, 0], ["Li", "2d", 0, 0.5, 0.5], ["Li", "4g", 0, 0.3435, 0], ["Nb", "4h", 0, 0.1494, 0.5], ["O", "4i", 0.2538, 0, 0.7631], ["O", "8j", 0.237, 0.1733, 0.2733]], "relaxed_in": "r²SCAN", "starting_structure": "a calculated one from the Open Quantum Materials Database"}, "ground_state": {"method": "r²SCAN", "program": "dft", "energy_above_hull_meV_per_atom": 76, "magnetic_order": "none"}, "notes_on_the_results": {"notes": ["The conductivity isn't settled, since at 600 K the calculated widths of its phonons are on average 33.0% of their frequencies, counting none as over 100%, and we trust this perturbation theory only up to 8%. Without four-phonon scattering, whose calculated rates are unsure once they are so high, the mean width would be 10.0%. The fitted force constants give no imaginary phonon.", "The solution itself came to 1.41 W/(m K), as a mean over directions. That and the figures below may be far off, and count as no values. In our tests, crystals that were too anharmonic mostly came out at 0.4 to 0.9 times their measured conductivities, but CuI at 4 times. The force constants were fitted to the forces in 118 randomly displaced supercells, with Born charges found by perturbation theory with r²SCAN.", "By direction, the solution came to 1.55 W/(m K) along a, 1.39 along b and 1.41 along c, and its principal values are 1.20, 1.39 and 1.63. The lowest lies 26° from the normal to a and b.", "The heat capacity is 4.04 MJ/(m³ K). In displacements as large as classical thermal motion's, the cubic forces are 23% of the harmonic ones. The strongest bonds set that figure, which says little of a loosely held atom. Over all the modes, most of which carry little heat, the phonons' widths are on average 33.0% of their frequencies, and would be 10.0% without four-phonon scattering. Four-phonon collisions make 48% of the scattering of those that carry the heat.", "Half of the heat is carried by phonons below 84 cm⁻¹, and nine tenths below 596, in a spectrum that reaches 758. Half is carried by free paths of over 2.0 nm, in modes that hold 0.52% of the heat capacity. Half is carried by phonons that are faster than 4.0 km/s, and half by those that live longer than 0.42 ps. These medians follow whichever modes still carry the heat, so more scattering can raise them.", "By frequency, in steps of 100 cm⁻¹ from zero, the shares of the heat are 55, 10, 4, 6, 5, 11 and 7%, with 3% above 700. By branch, counted from the lowest at each wavevector, the first 6 carry 9, 36, 16, 1, 2 and 0%, and the other 30 together 36%.", "These are the 8 modes with the largest shares of the heat on this mesh of 810 wavevectors, each with its number of equivalent wavevectors, its frequency, speed and lifetime, and their joint share: branch 2 at q = (0, 1/5, 0), ×2, 36 cm⁻¹, 4.7 km/s, 6.6 ps, 4.6%; branch 2 at q = (1/9, 0, −1/9), ×2, 41 cm⁻¹, 4.7 km/s, 6.3 ps, 4.0%; branch 2 at q = (0, 1/5, 1/9), ×4, 49 cm⁻¹, 4.7 km/s, 3.1 ps, 3.5%; branch 2 at q = (1/9, 1/5, 0), ×4, 49 cm⁻¹, 4.4 km/s, 3.2 ps, 3.2%; branch 3 at q = (1/9, 0, 0), ×2, 59 cm⁻¹, 7.7 km/s, 1.9 ps, 3.2%; branch 3 at q = (0, 1/5, 0), ×2, 58 cm⁻¹, 7.5 km/s, 1.8 ps, 3.2%; branch 3 at q = (0, 0, 1/9), ×2, 51 cm⁻¹, 6.6 km/s, 1.6 ps, 2.0%; branch 2 at q = (0, 0, 1/9), ×2, 24 cm⁻¹, 4.0 km/s, 3.7 ps, 1.7%. The modes nearest Γ also stand for the longer waves that the mesh misses, so their shares, and those of the lowest frequencies, depend on the mesh. The four-phonon rates are sampled at random, so the lifetime and share of a mode that is scattered mostly that way can be far off.", "It would be 64% higher without four-phonon scattering, the same with one isotope of each element, and the same by relaxation times, which treat every collision as resisting the flow. Tunnelling between modes gives 61% of it, or 0.86 W/(m K), which is left out of the shares of the heat above. Our own correction for the longest sound waves, which phono3py's mesh samples poorly, gives 6% of the conductivity. In grains of 100 nm, whose walls scatter every phonon, it is 1.37 W/(m K), or 97% as much. That includes 0.86 W/(m K) of tunnelling, which was calculated again with the walls' scattering added to the modes' widths. Of the heat in those grains, tunnelling aside, half is carried below 94 cm⁻¹ and nine tenths below 600, and the lowest three branches carry 59%. With tunnelling, the conductivity within such a grain is 1.50 W/(m K) along a, 1.34 along b and 1.38 along c. Tunnelling isn't calculated again for the mean values without four-phonon scattering and with one isotope of each element, but is held at 0.86 W/(m K).", "By the fitted force constants, the lowest optical mode at Γ is 114 cm⁻¹, with 90% of its kinetic energy on Li (60% on Li3 and 25% on Li1); and the lowest mode of the waves that double the cell, at q = (0, 0, 1/2), is 73 cm⁻¹, moving the atoms mostly along a, with 72% of its kinetic energy on Nb and 25% on O (19% on O2). A mode can be low because its atoms are heavy, so these shares needn't show which atom is held most loosely.", "At 600 K its phonons are strongly damped. Heat then also shifts their frequencies, which is left out, and can change the value by a third or more.", "A separate calculation of its harmonic spectrum, by frozen waves, found no imaginary mode at its own wavevectors.", "The remaining notes are on the crystal's structure and ground state.", "At its size, the gap in r²SCAN is typically 20 to 40% too narrow, by our tests, and can be under half the real one."]}, "run_times": {"this_property": ["Drawing of randomly displaced supercells: 2 s on 4 vCPUs (AMD EPYC).", "r²SCAN single point, 108 runs: from 6 s (36 atoms, 24 k-points) to 20 s (60 atoms, 36 k-points) on 16 vCPUs (AMD EPYC), summing to 16 min.", "r²SCAN single point, 14 runs: from 12 s (36 atoms, 16 k-points) to 19 s (48 atoms, 12 k-points) on 4 vCPUs (AMD EPYC), summing to 3.4 min.", "r²SCAN DFPT permittivity and Born charges with their ground state (12 atoms, 216 k-points, further k-points of its own for the field's response): 17 s on 16 vCPUs (AMD EPYC).", "phono3py and FourPhonon, phonon Boltzmann transport with three-phonon scattering and randomly sampled four-phonon processes, after a fit of force constants to given forces (12 atoms, 810 three-phonon q-points): 9.0 min on 16 vCPUs (AMD EPYC).", "Together these used 7.1 vCPU-hours."]}}